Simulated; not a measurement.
{"series": "Guests making the same hops into vacancies of amorphous Ni₅₀Ta₅₀, in which only the guest changes", "guest": "Sn", "host": "amorphous Ni₅₀Ta₅₀", "what": "One Sn atom on a site of Ni or Ta, hopping into a vacancy of that site's element beside it. A real glass needn't diffuse by vacancies, which can close up, above all when it's warm.", "method": "Plane-wave PAW DFT in our DFT code, in neutral cells at the host's own lattice, with a Gaussian smearing of 0.1 eV and no vibrational terms. r²SCAN relaxed the atoms to about 0.025 eV/Å, and ran climbing-image elastic bands to 0.06, at the one k-point (¼, ¼, ¼) and without the program's default test that a top has only one unstable direction. Its energies are single points with a search for lower electronic states, on a shifted 2×2×2 mesh, with a smooth cutoff centred on 510 eV, and are extrapolated to no smearing. PBEsol and RPBE have the same structures, scaled to the host's volume in that functional, with no relaxation or search of their own, so a very low barrier can come out negative. They start from r²SCAN's state, or for a foreign guest from V to Ni afresh, with a moment on it.", "search": "The learned potential PET-MAD-S 1.6 tried 96 random vacancies, each with up to three of its nearest like atoms. 76 stayed open at both ends of a hop with a barrier, and each took its easiest such hop. r²SCAN ran 12 of them for the host's own atom, and these are among those that it confirmed. So they aren't a fair sample of all its sites, and probably favour that atom over a guest. A guest starts from that atom's band. The potential also relaxed three bowed paths for it, and r²SCAN ran the lowest that went another way, if that was about as low. Other neighbours' hops, and the vacancy's way back round the guest, weren't tried.", "definitions": "The substitution energy is that of exchanging a host atom for the guest, with both elements as reservoirs. It and the binding count from any lower state to which the host relaxed once its atom was put back (host_settled_by_eV). A vacancy's formation energy is against its own element too. The binding is positive where the guest makes the vacancy cheaper to form. The barrier is the path's top over its start. The activation over the host's own atom is the guest's barrier, less that atom's on the same hop and less the binding. An element's reference is its crystal, relaxed in each functional: white (β) Sn; face-centred cubic Ni (μB an atom: 0.7 in r²SCAN, 0.6 in PBEsol, 0.7 in RPBE); body-centred cubic Ta. A rate is (kT/h) exp(−barrier/kT), with that prefactor assumed, for a guest that is already at the start. It ignores the hop back, and so is no rate of diffusion. Neighbours lie within 0.45 Å of the sum of the two covalent radii. Charges and volumes are Bader's, and are null where the program warned of unstable basins at or beside the guest, and for Be, whose charges proved erratic. Moments are Hirshfeld's, and in a host that is otherwise no magnet a small one on the cell alone may be an artefact. atoms_near lists those within 3.6 Å of the guest, by their x, y and z from it in Å. band is at the one k-point, and gives each image's distance of the guest from its start in Å, and its energy in eV. Of the other bands, an unfinished one was usually stopped as too high, so its top is no saddle, and one to no well ends under 0.05 eV below its top. band's_warnings are the program's own codes. estimated_change_at_a_relaxed_volume_eV comes from the pressures and the bulk modulus, and isn't included in any value.", "lab_check": "This missed its check. In 14 cases in glasses of metals alone, changes between guests in the main method's mean activation over the host's own atom were set against those in measured activation energies of diffusion (Hahn et al., 1987; Dörner and Mehrer, 1991; Sharma et al., 1994; Faupel et al., 2003). They were off by a mean of 0.28 eV, or 99% of their measured size, and 3 of the 6 over 0.3 eV had the right sign. No barrier, binding, substitution energy or vacancy's energy was checked by itself.", "known_errors": "Sites differ, and one guest's barriers in one host scatter by a median 60% of their mean. A missed path leaves a barrier too high. Twice as many bowed paths from another seed moved 48 barriers by a mean of 0.000 eV (0.0% of their mean size). Going from the one k-point to the mesh moved 1309 barriers of voids and vacancies by a mean of 0.05 eV (5% of their mean size), and a 3×3×3 mesh then moved 16 voids' barriers by a mean of 0.02 eV (1% of their mean size). VASP's r²SCAN, on the same structures, differed from 23 barriers by a mean of 0.005 eV (0.5% of their mean size). The test of a top's order left 13 voids' barriers unchanged, 12 of them in metallic glasses. Three more, in trial cells of nitrides, gave no comparison, as the repeat found a lower start. No larger cell was tried.", "the_host": {"cells": "3 periodic cells with no surface, chosen from four or five for a low energy and no strong Bragg peak, though so small a cell can be partly ordered or demixed. Learned potentials quenched them from the melt (NEP89, under 1 GPa, at about 2 and 8 K/ps). The learned PET-MAD-S 1.6 annealed each briefly and kept whichever of 450 or more local disturbances, swaps of unlike atoms among them, lowered it, and r²SCAN relaxed it to about zero stress. Such a glass can still settle further, and a deposited film can be more porous, less pure or crystalline.", "atoms_in_a_cell": {"Ni": 50, "Ta": 50}, "in_r²SCAN_without_spin": {"density_g_cm3": 13.91, "one_cell's_rough_bulk_modulus_GPa": 230, "states_at_the_Fermi_level_per_eV_and_atom": 0.83, "mean_Bader_charges_e": {"Ni": -0.81, "Ta": 0.81}}}, "over_the_hops": {"on_Ni_sites": {"substitution_energy_eV": {"count": 2, "mean": {"r²SCAN": 1.02, "PBEsol": 1.07, "RPBE": 1.12}, "r²SCAN's_range": [0.82, 1.22], "r²SCAN's_standard_error": 0.2, "methods'_agreement_beyond_0.05_eV": {"on_each_member's_sign": {"agree": 2, "disagree": 0}, "on_each_pair's_order": {"agree": 1, "disagree": 0}}}, "binding_to_the_vacancy_eV": {"count": 2, "mean": {"r²SCAN": 0.33, "PBEsol": 0.36, "RPBE": 0.34}, "r²SCAN's_range": [0.32, 0.33], "r²SCAN's_standard_error": 0.0, "methods'_agreement_beyond_0.05_eV": {"on_each_member's_sign": {"agree": 2, "disagree": 0}, "on_each_pair's_order": {"agree": 0, "disagree": 0, "too_close_to_tell": 1}}}, "barrier_eV": {"count": 1, "mean": {"r²SCAN": 2.94, "PBEsol": 2.97, "RPBE": 2.63}, "methods'_agreement_beyond_0.05_eV": {"on_each_member's_sign": {"agree": 1, "disagree": 0}}}, "activation_over_the_host's_own_atom_eV": {"count": 1, "mean": {"r²SCAN": 0.49, "PBEsol": 0.51, "RPBE": 0.42}, "methods'_agreement_beyond_0.05_eV": {"on_each_member's_sign": {"agree": 1, "disagree": 0}}}}, "on_Ta_sites": {"substitution_energy_eV": {"count": 2, "mean": {"r²SCAN": 0.05, "PBEsol": 0.04, "RPBE": 0.18}, "r²SCAN's_range": [0.02, 0.08], "r²SCAN's_standard_error": 0.03, "methods'_agreement_beyond_0.05_eV": {"on_each_member's_sign": {"agree": 1, "disagree": 0, "too_close_to_tell": 1}, "on_each_pair's_order": {"agree": 1, "disagree": 0}}}, "binding_to_the_vacancy_eV": {"count": 2, "mean": {"r²SCAN": 0.56, "PBEsol": 0.58, "RPBE": 0.57}, "r²SCAN's_range": [0.46, 0.65], "r²SCAN's_standard_error": 0.09, "methods'_agreement_beyond_0.05_eV": {"on_each_member's_sign": {"agree": 2, "disagree": 0}, "on_each_pair's_order": {"agree": 1, "disagree": 0}}}, "barrier_eV": {"count": 2, "mean": {"r²SCAN": 0.26, "PBEsol": 0.21, "RPBE": 0.2}, "r²SCAN's_range": [0.24, 0.29], "r²SCAN's_standard_error": 0.03, "methods'_agreement_beyond_0.05_eV": {"on_each_member's_sign": {"agree": 2, "disagree": 0}, "on_each_pair's_order": {"agree": 1, "disagree": 0}}}, "activation_over_the_host's_own_atom_eV": {"count": 2, "mean": {"r²SCAN": -0.49, "PBEsol": -0.51, "RPBE": -0.58}, "r²SCAN's_range": [-0.61, -0.38], "r²SCAN's_standard_error": 0.12, "methods'_agreement_beyond_0.05_eV": {"on_each_member's_sign": {"agree": 2, "disagree": 0}, "on_each_pair's_order": {"agree": 1, "disagree": 0}}}}}, "hops": [{"hop": 1, "cell": 1, "between_sites_of": "Ni", "no_barrier": "The guest hardly rests at its start, as its path rises by under 0.05 eV, on the band or in the single points.", "substitution_energy_eV": {"r²SCAN": 1.22, "PBEsol": 1.27, "RPBE": 1.32}, "binding_to_the_vacancy_eV": {"r²SCAN": 0.32, "PBEsol": 0.39, "RPBE": 0.35}, "barrier_of_the_host's_own_atom_eV": {"r²SCAN": 0.93, "PBEsol": 0.86, "RPBE": 0.83}, "vacancy's_formation_energy_with_no_guest_eV": {"r²SCAN": 1.58, "PBEsol": 1.68, "RPBE": 1.55}, "in_r²SCAN": {"with_no_vacancy": {"distance_from_the_site_Å": 0.1, "neighbours": {"Ni": {"count": 2, "shortest_Å": 2.41, "mean_Å": 2.47}, "Ta": {"count": 9, "shortest_Å": 2.73, "mean_Å": 2.91}}, "charge_e": -0.62, "volume_Å³": 19.1, "moment_μB": 0.0}, "at_the_start": {"neighbours": {"Ni": {"count": 1, "shortest_Å": 2.78, "mean_Å": 2.78}, "Ta": {"count": 8, "shortest_Å": 2.72, "mean_Å": 2.86}}, "charge_e": -0.72, "volume_Å³": 21.8, "moment_μB": 0.0, "atoms_near": "Ta 0.04 -2.58 0.86; Ta -2.18 -0.35 1.63; Ta 0.27 0.80 -2.63; Ni -0.32 1.45 2.35; Ta -1.92 2.07 0.06; Ta 2.59 0.86 -0.77; Ta 1.08 2.71 0.38; Ta 1.56 -1.75 -1.83; Ta 2.05 0.21 2.22; Ni 3.13 -1.55 0.44"}}}, {"hop": 2, "cell": 1, "between_sites_of": "Ni", "barrier_eV": {"r²SCAN": 2.94, "PBEsol": 2.97, "RPBE": 2.63}, "end_over_start_eV": {"r²SCAN": 2.77, "PBEsol": 2.9, "RPBE": 2.55}, "substitution_energy_eV": {"r²SCAN": 0.82, "PBEsol": 0.86, "RPBE": 0.92}, "binding_to_the_vacancy_eV": {"r²SCAN": 0.33, "PBEsol": 0.33, "RPBE": 0.33}, "activation_over_the_host's_own_atom_eV": {"r²SCAN": 0.49, "PBEsol": 0.51, "RPBE": 0.42}, "barrier_of_the_host's_own_atom_eV": {"r²SCAN": 2.12, "PBEsol": 2.13, "RPBE": 1.87}, "vacancy's_formation_energy_with_no_guest_eV": {"r²SCAN": 0.81, "PBEsol": 0.81, "RPBE": 0.8}, "log10_of_the_hop's_rate_per_s": {"100 °C": {"r²SCAN": -26.8, "PBEsol": -27.2, "RPBE": -22.6, "spread": 4.6}, "400 °C": {"r²SCAN": -8.8, "PBEsol": -9.1, "RPBE": -6.5, "spread": 2.6}}, "in_r²SCAN": {"with_no_vacancy": {"distance_from_the_site_Å": 0.5, "neighbours": {"Ni": {"count": 6, "shortest_Å": 2.45, "mean_Å": 2.59}, "Ta": {"count": 7, "shortest_Å": 2.82, "mean_Å": 3.04}}, "charge_e": -0.06, "volume_Å³": 17.4, "moment_μB": 0.0}, "at_the_start": {"neighbours": {"Ni": {"count": 5, "shortest_Å": 2.49, "mean_Å": 2.59}, "Ta": {"count": 7, "shortest_Å": 2.79, "mean_Å": 2.99}}, "charge_e": -0.29, "volume_Å³": 18.8, "moment_μB": 0.0, "atoms_near": "Ni 1.19 -1.67 -1.41; Ni -1.54 1.81 -0.81; Ni -2.36 0.09 0.88; Ni 2.60 0.33 -0.51; Ni -1.41 0.00 -2.39; Ta -0.64 1.50 2.26; Ta 1.72 -1.84 1.31; Ta 1.15 1.00 -2.42; Ta -1.22 -2.61 -0.91; Ta -1.10 -1.97 2.07; Ta 2.17 1.43 1.82; Ta 0.83 3.09 -0.05"}, "at_the_top": {"neighbours": {"Ni": {"count": 2, "shortest_Å": 2.51, "mean_Å": 2.64}, "Ta": {"count": 8, "shortest_Å": 2.64, "mean_Å": 3.01}}, "charge_e": -0.39, "volume_Å³": 20.4, "moment_μB": 0.0, "atoms_near": "Ni -2.18 -0.30 -1.19; Ta -1.30 2.29 -0.13; Ta 1.63 -2.08 -0.29; Ni 2.08 0.45 -1.78; Ta -1.29 -2.41 0.60; Ta 2.25 1.60 0.43; Ta -0.41 -0.68 2.96; Ta -2.87 -0.45 1.55; Ni 0.92 -1.41 -2.88; Ta 2.43 -0.60 2.27; Ta 0.51 1.98 2.76; Ni 0.80 -2.78 2.01; Ni -1.80 1.75 -2.54"}, "moving_most_across_the_top": "the guest", "at_the_end": {"neighbours": {"Ni": {"count": 1, "shortest_Å": 2.63, "mean_Å": 2.63}, "Ta": {"count": 8, "shortest_Å": 2.63, "mean_Å": 2.81}}, "charge_e": -0.74, "volume_Å³": 20.6, "moment_μB": 0.0}, "jump_Å": 2.29, "neighbours_left_behind": 7, "other_atoms_that_moved_over_1_Å": ["Ta 1.2"], "band": [[0.0, 0.0], [0.1, 0.14], [0.3, 0.66], [0.6, 1.42], [1.1, 2.54], [1.6, 2.86], [1.9, 2.83], [2.2, 2.76], [2.3, 2.74]], "moved_with_spin": false, "rise_in_the_cell's_pressure_from_start_to_top_GPa": 1.39, "estimated_change_at_a_relaxed_volume_eV": {"barrier": -0.04}}}, {"hop": 3, "cell": 2, "between_sites_of": "Ta", "barrier_eV": {"r²SCAN": 0.29, "PBEsol": 0.25, "RPBE": 0.23}, "end_over_start_eV": {"r²SCAN": 0.11, "PBEsol": 0.12, "RPBE": 0.12}, "substitution_energy_eV": {"r²SCAN": 0.08, "PBEsol": 0.08, "RPBE": 0.22}, "binding_to_the_vacancy_eV": {"r²SCAN": 0.65, "PBEsol": 0.7, "RPBE": 0.66}, "activation_over_the_host's_own_atom_eV": {"r²SCAN": -0.61, "PBEsol": -0.62, "RPBE": -0.69}, "barrier_of_the_host's_own_atom_eV": {"r²SCAN": 0.25, "PBEsol": 0.17, "RPBE": 0.26}, "vacancy's_formation_energy_with_no_guest_eV": {"r²SCAN": 1.51, "PBEsol": 1.63, "RPBE": 1.46}, "log10_of_the_hop's_rate_per_s": {"100 °C": {"r²SCAN": 9.0, "PBEsol": 9.5, "RPBE": 9.8, "spread": 0.8}, "400 °C": {"r²SCAN": 11.0, "PBEsol": 11.3, "RPBE": 11.4, "spread": 0.4}}, "in_r²SCAN": {"with_no_vacancy": {"distance_from_the_site_Å": 0.1, "neighbours": {"Ni": {"count": 4, "shortest_Å": 2.48, "mean_Å": 2.73}, "Ta": {"count": 10, "shortest_Å": 2.71, "mean_Å": 3.06}}, "charge_e": -0.34, "volume_Å³": 18.8, "moment_μB": 0.0}, "at_the_start": {"neighbours": {"Ni": {"count": 3, "shortest_Å": 2.53, "mean_Å": 2.61}, "Ta": {"count": 8, "shortest_Å": 2.83, "mean_Å": 3.06}}, "charge_e": -0.17, "volume_Å³": 20.7, "moment_μB": 0.0, "atoms_near": "Ni -1.25 -2.19 0.26; Ni -2.01 1.35 -0.86; Ni 2.04 1.82 -0.06; Ta -0.21 2.82 0.16; Ta 2.87 -0.57 -0.03; Ta 1.00 -2.14 -1.74; Ta 1.13 -2.23 1.70; Ta -1.44 -0.65 2.67; Ta -1.81 -1.34 -2.20; Ta 1.24 0.39 2.88; Ni -2.41 1.50 1.50; Ta -3.35 -0.65 0.09"}, "at_the_top": {"neighbours": {"Ni": {"count": 4, "shortest_Å": 2.52, "mean_Å": 2.76}, "Ta": {"count": 4, "shortest_Å": 2.78, "mean_Å": 2.88}}, "charge_e": -0.02, "volume_Å³": 20.4, "moment_μB": 0.0, "atoms_near": "Ni -2.23 1.18 0.05; Ni 1.88 1.59 0.81; Ta 0.85 -2.46 -0.97; Ni -1.35 -2.26 1.05; Ta -0.40 2.59 1.09; Ta 2.72 -0.80 0.81; Ta -2.05 -1.60 -1.41; Ni -1.77 0.59 -2.44; Ni 1.90 -0.33 -2.41; Ni -1.12 2.70 -1.39; Ni -0.14 -1.07 -3.25; Ni 3.29 0.88 -1.14; Ta 0.94 -2.41 2.50"}, "moving_most_across_the_top": "the guest", "at_the_end": {"neighbours": {"Ni": {"count": 6, "shortest_Å": 2.57, "mean_Å": 2.73}, "Ta": {"count": 6, "shortest_Å": 2.81, "mean_Å": 3.0}}, "charge_e": 0.01, "volume_Å³": 19.3, "moment_μB": 0.0}, "jump_Å": 1.58, "neighbours_left_behind": 5, "other_atoms_that_moved_over_1_Å": [], "band": [[0.0, 0.0], [0.3, 0.06], [0.6, 0.21], [0.9, 0.24], [1.1, 0.21], [1.4, 0.12], [1.6, 0.09]], "moved_with_spin": false, "rise_in_the_cell's_pressure_from_start_to_top_GPa": -0.04, "estimated_change_at_a_relaxed_volume_eV": {"barrier": 0.0}}}, {"hop": 4, "cell": 3, "between_sites_of": "Ta", "barrier_eV": {"r²SCAN": 0.24, "PBEsol": 0.16, "RPBE": 0.16}, "end_over_start_eV": {"r²SCAN": -0.4, "PBEsol": -0.46, "RPBE": -0.4}, "substitution_energy_eV": {"r²SCAN": 0.02, "PBEsol": -0.01, "RPBE": 0.13}, "binding_to_the_vacancy_eV": {"r²SCAN": 0.46, "PBEsol": 0.46, "RPBE": 0.47}, "activation_over_the_host's_own_atom_eV": {"r²SCAN": -0.38, "PBEsol": -0.4, "RPBE": -0.48}, "barrier_of_the_host's_own_atom_eV": {"r²SCAN": 0.15, "PBEsol": 0.1, "RPBE": 0.17}, "vacancy's_formation_energy_with_no_guest_eV": {"r²SCAN": 2.99, "PBEsol": 3.06, "RPBE": 2.75}, "log10_of_the_hop's_rate_per_s": {"100 °C": {"r²SCAN": 9.7, "PBEsol": 10.7, "RPBE": 10.7, "spread": 1.0}, "400 °C": {"r²SCAN": 11.4, "PBEsol": 11.9, "RPBE": 11.9, "spread": 0.5}}, "in_r²SCAN": {"with_no_vacancy": {"distance_from_the_site_Å": 0.1, "neighbours": {"Ni": {"count": 5, "shortest_Å": 2.48, "mean_Å": 2.68}, "Ta": {"count": 8, "shortest_Å": 2.81, "mean_Å": 3.02}}, "charge_e": -0.2, "volume_Å³": 18.2, "moment_μB": 0.0}, "at_the_start": {"neighbours": {"Ni": {"count": 5, "shortest_Å": 2.46, "mean_Å": 2.59}, "Ta": {"count": 7, "shortest_Å": 2.92, "mean_Å": 3.15}}, "charge_e": 0.13, "volume_Å³": 19.8, "moment_μB": 0.0, "atoms_near": "Ni 0.96 1.58 1.61; Ni -0.20 -2.47 -0.61; Ni -1.74 -0.74 -1.79; Ni -0.06 0.94 -2.48; Ni 0.33 2.61 -0.62; Ta 1.66 -2.00 1.33; Ta -1.56 1.95 1.82; Ta -2.11 1.93 -1.18; Ta -3.07 -0.32 0.49; Ta 0.26 -0.11 3.22; Ta 0.39 -1.40 -2.90; Ta -1.19 -2.56 1.78; Ni 2.19 -2.39 -1.27"}, "at_the_top": {"neighbours": {"Ni": {"count": 6, "shortest_Å": 2.46, "mean_Å": 2.68}, "Ta": {"count": 3, "shortest_Å": 2.86, "mean_Å": 3.1}}, "charge_e": 0.32, "volume_Å³": 19.8, "moment_μB": 0.0, "atoms_near": "Ni 0.14 1.51 1.94; Ni -0.85 0.92 -2.19; Ni -0.47 2.57 -0.27; Ni -1.00 -2.43 -0.21; Ta 0.87 -2.09 1.75; Ni 1.38 -2.37 -0.89; Ni -2.48 -0.71 -1.38; Ta -0.44 -1.46 -2.58; Ni 2.11 2.32 0.72; Ta 2.43 0.32 2.40; Ni 3.08 -1.35 0.70; Ta -2.87 1.90 -0.82"}, "moving_most_across_the_top": "the guest", "at_the_end": {"neighbours": {"Ni": {"count": 8, "shortest_Å": 2.64, "mean_Å": 2.75}, "Ta": {"count": 6, "shortest_Å": 3.07, "mean_Å": 3.19}}, "charge_e": 0.22, "volume_Å³": 19.2, "moment_μB": 0.0}, "jump_Å": 2.11, "neighbours_left_behind": 7, "other_atoms_that_moved_over_1_Å": [], "band": [[0.0, 0.0], [0.6, 0.16], [0.9, 0.2], [1.2, 0.12], [1.6, -0.11], [1.9, -0.35], [2.1, -0.41]], "moved_with_spin": false, "rise_in_the_cell's_pressure_from_start_to_top_GPa": -0.12, "estimated_change_at_a_relaxed_volume_eV": {"barrier": 0.0}}}], "run_times": ["r²SCAN relaxations and elastic bands in our DFT code, for a hop into a vacancy, 7 runs (99 atoms): 26 to 48 s each on one H100.", "searches for lower electronic states, and single points in r²SCAN, PBEsol and RPBE, in our DFT code, 6 runs (99 to 100 atoms): 58 to 183 s each on one H200.", "a search for paths on the learned potential PET-MAD-S 1.6, 4 runs (99 atoms): 440 to 663 s each on 4 vCPUs (AMD EPYC).", "searches for lower electronic states, and single points in r²SCAN, PBEsol and RPBE, in our DFT code, 9 runs (99 to 100 atoms): 56 to 196 s each on one H100.", "r²SCAN relaxations in our DFT code, of a guest on the host's site, 4 runs (100 atoms): 231 to 348 s each on 8 vCPUs (AMD EPYC 9755).", "r²SCAN relaxations and elastic bands in our DFT code, for a hop into a vacancy (99 atoms): 27 s on one H200.", "r²SCAN relaxation of an element's crystal in our DFT code, 3 runs (1 to 2 atoms): 7 to 33 s each on 8 vCPUs (AMD EPYC).", "PBEsol relaxation of an element's crystal in our DFT code, 3 runs (1 to 2 atoms): 7 to 26 s each on 8 vCPUs (AMD EPYC).", "RPBE relaxation of an element's crystal in our DFT code, 3 runs (1 to 2 atoms): 8 to 28 s each on 8 vCPUs (AMD EPYC)."]}